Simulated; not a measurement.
{"series": "Exchange of hydroxide, oxide or water for C₂H₄O₂, to give Hf(IV) with n × acetate, at a net charge of 0", "what_changes": "the number of ligands, n", "about": "These values are gathered from the members' own records, and the series may have further members that aren't given here. A pair of members is compared in the methods that have both. The methods disagree on it if two put it in opposite orders, each by more than any stated margin, and it's otherwise too close to tell if one is within that margin. Signs are counted likewise. A percentage is null where the mean size is within the margin. Agreement between methods doesn't show that they're right.", "quantities": [{"quantity": "log₁₀ K of exchange, with 12 outer waters", "methods_and_checks": ["Single points in def2-TZVPD and SMD water, with any CCSD(T) in a local approximation (DLPNO) and near its basis limit, on B3LYP-D4's structures and vibrations of the lowest forms that a learned potential proposed, at 25 °C. Any CCSD(T) has ωB97M-V's outer waters. All methods share their arrangements, which scatter by about 6 kJ/mol a solute, so small differences between members may be chance. We found too few measured constants of this sort to check it. As a rough guide, this is the check of our binding constants. Against 553 binding constants that were measured, or follow from measured constants, ωB97M-V's values with 12 outer waters were 2.5 powers of ten off on average (50% of their mean size), with a mean error of +1.8."], "members": [{"member": "n = 1", "note": "[Hf(OH)₄(H₂O)₂] + C₂H₄O₂ ⇌ [Hf(C₂H₃O₂)(OH)₃(H₂O)₃].", "ωB97M-V": 4.9, "PBE0-D3(BJ)": 2.6, "r²SCAN-D4": 4.6}, {"member": "n = 2", "note": "[Hf(C₂H₃O₂)(OH)₃(H₂O)₃] + C₂H₄O₂ ⇌ [Hf(C₂H₃O₂)₂(OH)₂(H₂O)₂] + 2 H₂O.", "ωB97M-V": 3.5, "PBE0-D3(BJ)": 3.9, "r²SCAN-D4": 2.6}], "agreement": {"margin": 0.5, "all methods": {"on_each_member's_sign": {"agree": 2, "disagree": 0}, "on_each_pair's_order": {"agree": 0, "disagree": 1}}, "PBE0-D3(BJ) against ωB97M-V": {"on_each_member's_sign": {"agree": 2, "disagree": 0}, "on_each_pair's_order": {"agree": 0, "disagree": 1}, "mean_difference": -0.95, "mean_absolute_difference_as_percent_of_the_mean_size": 32.1, "mean_absolute_difference_in_changes_between_members_as_percent_of_their_mean_size": 192.9}, "r²SCAN-D4 against ωB97M-V": {"on_each_member's_sign": {"agree": 2, "disagree": 0}, "on_each_pair's_order": {"agree": 1, "disagree": 0}, "mean_difference": -0.6, "mean_absolute_difference_as_percent_of_the_mean_size": 14.3, "mean_absolute_difference_in_changes_between_members_as_percent_of_their_mean_size": 42.9}}}, {"quantity": "log₁₀ K of exchange, with no outer waters", "methods_and_checks": ["Single points in def2-TZVPD and SMD water, with any CCSD(T) in a local approximation (DLPNO) and near its basis limit, on B3LYP-D4's structures and vibrations of the lowest forms that a learned potential proposed, at 25 °C. Each species' form was chosen by ωB97M-V, allowing for outer waters, and so needn't be its lowest without them, or in another method. We found too few measured constants of this sort to check it. As a rough guide, this is the check of our binding constants. Against 553 binding constants that were measured, or follow from measured constants, ωB97M-V's values with no outer waters were 9.3 powers of ten off on average (185% of their mean size), with a mean error of +9.3."], "members": [{"member": "n = 1", "note": "[Hf(OH)₄(H₂O)₂] + C₂H₄O₂ ⇌ [Hf(C₂H₃O₂)(OH)₃(H₂O)₂] + H₂O.", "ωB97M-V": 5.4, "PBE0-D3(BJ)": 6.0, "r²SCAN-D4": 5.8, "LC-ωPBE-D3(BJ)": 5.8, "CCSD(T)": 5.0}, {"member": "n = 2", "note": "[Hf(C₂H₃O₂)(OH)₃(H₂O)₂] + C₂H₄O₂ ⇌ [Hf(C₂H₃O₂)₂(OH)₂(H₂O)₂] + H₂O.", "ωB97M-V": 2.7, "PBE0-D3(BJ)": 1.7, "r²SCAN-D4": 2.6, "LC-ωPBE-D3(BJ)": 2.3, "CCSD(T)": 2.5}], "agreement": {"margin": 0.5, "all methods": {"on_each_member's_sign": {"agree": 2, "disagree": 0}, "on_each_pair's_order": {"agree": 1, "disagree": 0}}, "PBE0-D3(BJ) against ωB97M-V": {"on_each_member's_sign": {"agree": 2, "disagree": 0}, "on_each_pair's_order": {"agree": 1, "disagree": 0}, "mean_difference": -0.2, "mean_absolute_difference_as_percent_of_the_mean_size": 19.8, "mean_absolute_difference_in_changes_between_members_as_percent_of_their_mean_size": 59.3}, "r²SCAN-D4 against ωB97M-V": {"on_each_member's_sign": {"agree": 2, "disagree": 0}, "on_each_pair's_order": {"agree": 1, "disagree": 0}, "mean_difference": 0.15, "mean_absolute_difference_as_percent_of_the_mean_size": 6.2, "mean_absolute_difference_in_changes_between_members_as_percent_of_their_mean_size": 18.5}, "LC-ωPBE-D3(BJ) against ωB97M-V": {"on_each_member's_sign": {"agree": 2, "disagree": 0}, "on_each_pair's_order": {"agree": 1, "disagree": 0}, "mean_difference": 0.0, "mean_absolute_difference_as_percent_of_the_mean_size": 9.9, "mean_absolute_difference_in_changes_between_members_as_percent_of_their_mean_size": 29.6}, "CCSD(T) against ωB97M-V": {"on_each_member's_sign": {"agree": 2, "disagree": 0}, "on_each_pair's_order": {"agree": 1, "disagree": 0}, "mean_difference": -0.3, "mean_absolute_difference_as_percent_of_the_mean_size": 7.4, "mean_absolute_difference_in_changes_between_members_as_percent_of_their_mean_size": 7.4}}}, {"quantity": "the product's shortest bond from the centre to that ligand, in Å", "methods_and_checks": ["B3LYP-D4 in C-PCM water, with no outer waters. Each species' form was chosen by ωB97M-V, allowing for outer waters, and so needn't be its lowest without them, or in another method."], "members": [{"member": "n = 1", "note": "In [Hf(C₂H₃O₂)(OH)₃(H₂O)₂].", "B3LYP-D4": 2.156}, {"member": "n = 2", "note": "In [Hf(C₂H₃O₂)₂(OH)₂(H₂O)₂].", "B3LYP-D4": 2.185}]}]}